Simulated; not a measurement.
{"formula": "Co2PdPt4Cu", "space_group": "P4mm", "property": "electric field gradients and quadrupole couplings", "method": {"name": "r²SCAN", "program": "our DFT code", "known_error": "These runs use our DFT code's usual PAW data, as the ground state did."}, "notes": ["The gradients are for atoms at rest. Vzz is the tensor's principal value of largest size. A coupling is the size of eQVzz/h, for the isotope's tabulated quadrupole moment Q (Stone, IAEA, INDC(NDS)-0833, 2021). A site's number counts its element's sites in the structure's order.", "Spin–orbit coupling is left out, which can move the gradients at and beside Pt. In our tests it moved some heavy elements' by next to nothing, and Bi's in Bi₂Se₃ by over half.", "The gradients are those of the magnetic state, whose order, uneven filling of the orbitals or slight distortion can give a site a gradient or an asymmetry that the structure's symmetry forbids. Where it makes a site's atoms differ, the largest is given. An NQR line leaves out the hyperfine field of that order, which would split it.", "The remaining notes are on the crystal's structure and ground state.", "r²SCAN puts the magnetic metals Cr, Fe and Co too low in energy beside many of their compounds, so one that has been made can seem unstable, most of all where that element is among its competing phases.", "r²SCAN can give a metal moments that are too large, or that the real one lacks, and can choose the wrong order."], "caution": "Some of these results are doubtful; see the notes after them.", "values": {"sites": {"Co1": {"Vzz_1e21_V_per_m2": -6.22, "asymmetry": 0.0, "isotope": "59Co", "quadrupole_coupling_size_MHz": 63.2, "highest_NQR_line_MHz": 13.5}, "Co2": {"Vzz_1e21_V_per_m2": -5.94, "asymmetry": 0.0, "isotope": "59Co", "quadrupole_coupling_size_MHz": 60.4, "highest_NQR_line_MHz": 12.9}, "Pd": {"Vzz_1e21_V_per_m2": -0.6, "asymmetry": 0.0, "isotope": "105Pd", "quadrupole_coupling_size_MHz": 9.58, "highest_NQR_line_MHz": 2.88}, "Pt1": {"Vzz_1e21_V_per_m2": 7.86, "asymmetry": 0.0, "Vzz_axis": "along c"}, "Pt2": {"Vzz_1e21_V_per_m2": 4.32, "asymmetry": 0.0, "Vzz_axis": "along c"}, "Pt3": {"Vzz_1e21_V_per_m2": 0.72, "asymmetry": 0.0, "Vzz_axis": "along c"}, "Pt4": {"Vzz_1e21_V_per_m2": 11.0, "asymmetry": 0.0, "Vzz_axis": "along c"}, "Cu": {"Vzz_1e21_V_per_m2": -0.43, "asymmetry": 0.0, "isotope": "63Cu", "quadrupole_coupling_size_MHz": 2.28, "highest_NQR_line_MHz": 1.14}}}, "structure": {"cell": {"a": 2.711, "c": 15.037}, "sites": [["Co", "1a", 0, 0, 0], ["Co", "1a", 0, 0, 0.2458], ["Pd", "1a", 0, 0, 0.5017], ["Pt", "1b", 0.5, 0.5, 0.1228], ["Pt", "1b", 0.5, 0.5, 0.3639], ["Pt", "1b", 0.5, 0.5, 0.6378], ["Pt", "1b", 0.5, 0.5, 0.8813], ["Cu", "1a", 0, 0, 0.758]], "relaxed_in": "r²SCAN", "starting_structure": "a calculated one, made by putting other elements into a structure from the Materials Project or the Crystallography Open Database and relaxing it with the learned potential PET-OMat"}, "ground_state": {"method": "r²SCAN", "program": "our DFT code", "energy_above_hull_meV_per_atom": 19, "magnetic_order": "ferromagnetic", "kind_of_order_is_decided_in_this_method": false}, "notes_on_the_results": {"notes": ["At Pt3, a coarser mesh of k-points changes the gradient by 12%.", "By Löwdin's projections in our DFT code, Pt1's d orbitals hold 9.03 electrons, and dxy + dx²−y² − (dxz + dyz)/2 − dz² is −0.07, with z along the axis of Vzz; Pt2's d orbitals hold 9.00 electrons, and dxy + dx²−y² − (dxz + dyz)/2 − dz² is −0.06, with z along the axis of Vzz; Pt4's d orbitals hold 9.08 electrons, and dxy + dx²−y² − (dxz + dyz)/2 − dz² is −0.09, with z along the axis of Vzz. These counts move charge from anions to cations, so they compare only between sites with like neighbours, and to about 0.03 electron. A positive imbalance makes Vzz more positive, but uneven p orbitals, which aren't counted, often outweigh it.", "The gradient at Pd, Pt1, Pt2, Pt3 and Pt4 is what is left of large parts that cancel. In our repeats of gradients over 0.3 × 10²¹ V/m² that passed our other checks, our DFT code's and VASP's sizes differed by over a quarter at 3 of 36 sites of Pd.", "At Co1, Co2, Pd and Cu, a coarser mesh of k-points may change the gradient by up to a quarter, or by 0.04 × 10²¹ V/m² where it is small.", "We haven't compared a gradient at Pt1, Pt2, Pt3 and Pt4 with measurement, so the known error doesn't cover it.", "The remaining notes are on the crystal's structure and ground state.", "The magnetic order is undecided, since the lowest states are too close to rank with confidence."]}, "run_times": {"this_property": ["Our DFT code, r²SCAN single point with electric field gradients (8 atoms, 3,528 k-points, spin-polarised): 1.8 min on 16 vCPUs (Intel Xeon).", "Our DFT code, r²SCAN single point with electric field gradients on a coarser k-mesh as a check (8 atoms, 1,734 k-points, spin-polarised): 6.6 min on 4 vCPUs (Intel Xeon).", "Our DFT code, r²SCAN single point (8 atoms, 784 k-points, spin-polarised): 4.0 min on 4 vCPUs (AMD EPYC).", "Together these used 72 vCPU-minutes."]}}